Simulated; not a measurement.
{"formula": "Ti3GeC2", "space_group": "P6_3/mmc", "property": "relaxed structure and ground state", "method": {"name": "revPBE", "program": "dft", "in_general": "The crystal is relaxed with density functional theory in a plane-wave PAW code, using revPBE, a GGA functional, with spin. DFT starts from a learned potential's guess (PET-MAD or PET-OMat) where that lies near the starting structure, and from the starting structure too where the guess goes far. A few collinear magnetic orders are tried wherever a moment survives, and the relaxation keeps the starting symmetry unless such an order lowers it. All this is at 0 K, for perfectly ordered crystals, without zero-point energy, spin–orbit coupling, a Hubbard U or long-range dispersion forces."}, "structure": {"cell": {"a": 3.111, "c": 17.997}, "sites": [["Ti", "2a", 0, 0, 0], ["Ti", "4f", "1/3", "2/3", 0.1319], ["Ge", "2b", 0, 0, 0.25], ["C", "4f", "1/3", "2/3", 0.5715]], "relaxed_in": "revPBE", "starting_structure": "a calculated one from the Materials Project", "before_relaxation": {"space_group": "P6_3/mmc", "cell": {"a": 3.092, "c": 17.814}, "sites": [["Ti", "2a", 0, 0, 0], ["Ti", "4f", "1/3", "2/3", 0.133], ["Ge", "2b", 0, 0, 0.25], ["C", "4f", "1/3", "2/3", 0.572]]}}, "values": {"volume_Å3_per_atom": 12.57, "density_g_per_cm3": 5.29, "formation_energy_eV_per_atom": -0.82, "band_gap_eV": 0.0, "magnetic_order": "none"}, "notes_on_the_results": {"notes": ["Relaxed Ti₃GeC₂: space group P6_3/mmc, 12 atoms in the primitive cell, 12.57 Å³ per atom, 5.29 g/cm³", "Neighbours: Ti1 has 6 C at 2.21 Å and 12 Ti (6 at 2.98 and 6 at 3.11 Å) [TiC₆ octahedron]. Ti2 has 3 C at 2.10 Å, 3 Ge at 2.78 Å and 9 Ti (3 at 2.98 and 6 at 3.11 Å). Ge has 6 Ti at 2.78 Å and 6 Ge at 3.11 Å [anticuboctahedron]. C has 6 Ti (3 at 2.10 and 3 at 2.21 Å) [CTi₆ octahedron, angles 87 to 96°].", "Formation energy: −0.820 eV per atom, from hcp Ti (space group P6_3/mmc), Ge (space group Fd-3m) and graphite (space group P6_3/mmc).", "Magnetism: no moments. No lower state came from starting with parallel spins.", "Band gap (revPBE): none, so it is a metal. The density of states at the Fermi level, averaged over about 0.1 eV, is 0.34 per eV per atom."]}, "run_times": {"this_calculation": ["revPBE single point, 5 runs (12 atoms): from 5 s (242 k-points, light settings) to 9 s (768 k-points) on 4 vCPUs, summing to 38 s.", "revPBE relaxation (12 atoms, 432 k-points, 5 steps): 11 s on 4 vCPUs (AMD EPYC).", "revPBE single point with band energies (12 atoms, 507 k-points, bands at 153 k-points): 13 s on 4 vCPUs (Intel Xeon).", "Together these used 4.1 vCPU-minutes."]}}